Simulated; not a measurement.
{"formula": "Sr2ZnP", "space_group": "Amm2", "property": "optical response and colour of a metal", "method": {"name": "r²SCAN+rVV10", "program": "dft", "known_error": "In our tests on 21 metals, its reflectance near 633 nm missed the measured one by 4 percentage points in the median, but by 19 to 28 in copper, TiN and AuAl₂, and in an earlier test by 38 in VN."}, "notes": ["The spectrum is that of independent particles, without local fields or spin–orbit coupling. The free electrons' damping isn't calculated, but taken as 0.1 eV. The transitions between bands are smeared by 0.1 eV, and their lifetimes, which would smooth peaks and dips, are left out.", "A reflectance is a flat surface's at normal incidence, and the colour is that of its mirror reflection in daylight. They and ε are means over polarisations. The film is free-standing and has that mean ε, and the sunlight is AM1.5G. The sphere is far smaller than the wavelength, and a value for a range is a mean over photon energy. The dip is the lowest clear local minimum from 390 to 750 nm, and its place is only rough.", "The lowest plasmon is taken as the first energy at which ε₁ rises through zero with an ε₂ under 2, or under 5 if that zero is sharp. The strongest peak of energy loss can lie far higher. Over 8 eV ε₁ often grazes zero, so the plasmon can be many eV wide, and another zero could have counted. Its energy hasn't been tested against measurement."], "caution": "Some of these results are doubtful; see the notes after them.", "values": {"unscreened_plasma_energy_of_free_electrons_eV": 2.29, "least_unscreened_plasma_energy_over_polarisations_eV": 0.89, "polarisation_of_plasmon_and_onset": "along b", "lowest_plasmon_eV": 11.95, "interband_onset_eV": null, "reflectance_percent": {"450 nm": 34, "550 nm": 41, "633 nm": 34, "650 nm": 33}, "permittivity_at_633_nm": {"ε1": 12, "ε2": 8.5}, "dip_in_reflectance": {"wavelength_nm": 400, "reflectance_percent": 30}, "interband_ε2": {"0.5 eV": 4.1, "0.75 eV": 4.7, "1 eV": 5.3, "1.25 eV": 3.8, "1.5 eV": 4.5, "2 eV": 9.3, "3 eV": 7.6, "5 eV": 5.5}, "colour_CIELAB": {"L*": 68, "a*": -5, "b*": 7, "C*": 8}, "sunlight_absorbed_by_an_opaque_piece_percent": 63, "daylight_through_a_10_nm_film_percent": 34, "width_of_hyperbolic_range_eV": 0.88, "absorption_of_a_small_sphere_in_water_um2_per_um3": {"400 to 700 nm": 15, "700 to 1350 nm": 8.5}, "mean_interband_ε2_from_800_to_2500_nm": 4.5}, "structure": {"cell": {"a": 4.265, "b": 4.478, "c": 11.46}, "sites": [["Sr", "2a", 0, 0, 0], ["Sr", "2b", 0.5, 0, 0.2772], ["Zn", "2a", 0, 0, 0.7046], ["P", "2b", 0.5, 0, 0.5658]], "relaxed_in": "r²SCAN+rVV10", "starting_structure": "a calculated one from the Alexandria database"}, "ground_state": {"method": "r²SCAN+rVV10", "program": "dft", "energy_above_hull_meV_per_atom": 115, "magnetic_order": "none"}, "notes_on_the_results": {"notes": ["The free electrons' plasma energy is 2.29 eV (0.9 along a, 3.8 along b and 0.9 along c). The plasmon is given for light polarised along b, where the crystal conducts best. That polarisation's ε₁ first rises through zero at 1.33 eV, but with an ε₂ of 2.4 that is too damped to count as a plasmon. With such a loss a zero counts only if its width is under a fifth of its energy, and this one's width is 0.34 eV. The lowest zero that is sharp, or has little loss, is the plasmon at 11.95 eV.", "Up to 8 eV, the mean ε₂ of the transitions between bands has local peaks of 5.4 at 0.9 eV, 15 at 2.2 eV and 11 at 3.8 eV. For light polarised along b, the ε₂ of the transitions between bands is already over 1 at 0.3 eV, the lowest energy that is looked at, so no onset is given. A clear window, in which it stays under 1 just above the plasmon, is looked for only where the plasmon lies under 5 eV.", "At 633 nm, by axis, ε is 17 + 13i along a, 5.1 + 3.9i along b and 13 + 8.0i along c. Depending on the polarisation, it reflects 44% along a, 21% along b and 36% along c, a contrast of 23 points.", "Between 0.5 and 5 eV, a small sphere of it in water absorbs with its most prominent peak at 1.15 eV, where its cross-section for each volume is 17 μm² per μm³ and ε is −3.1 + 2.6i for the polarisation that absorbs most. By 5 eV that cross-section has risen further, to 66. The sphere's plasmon needs ε₁ near −3.5 and a small ε₂.", "From 0.3 eV, the lowest energy that is looked at, to 1.18 eV the crystal is hyperbolic: ε₁ is negative for one polarisation and positive for another, and in both larger in size than ε₂. The loss matters least at 0.66 eV, where ε is 13 + 7.6i along a, −26 + 7.3i along b and 16 + 4.3i along c. Its upper end is set by the negative ε₁, and just beyond it ε is −2.4 + 2.5i along b.", "Its free electrons move almost only along one direction. Such a metal often opens a gap by a Peierls distortion, which needs a larger cell or less symmetry than the relaxation allows."]}, "run_times": {"this_property": ["r²SCAN+rVV10 single point with independent-particle optics (4 atoms, 576 k-points, 288-point k-mesh for the optics, 60 bands, k·p interpolation between the k-points): 47 s on 4 vCPUs (AMD EPYC)."]}}